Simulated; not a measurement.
{"material": "amorphous Ta₂Ti₂O₉ on GaN", "family": "amorphous insulators on GaN and silicon carbide", "design": {"channel": "GaN", "host": "Ta", "guest": "Ti", "share": 0.5, "nitrogen": 0}, "what": "one periodic stack of amorphous Ta₂Ti₂O₉ and GaN(0001), with two interfaces", "formula": "Ga120Ta16Ti16H18N120O81", "method": "Quenched from the melt with the learned potential PET-MAD, and partly relaxed in r²SCAN with the channel's inner planes held. The barriers use this stack's line-up, HSE06 edges for the channel, and dielectric-dependent PBE0 edges for the vibrating glass. The channel is two mirrored halves, whose backs are capped with hydrogen and face each other across a gap.", "check_against_measurements": {"summary": "Barriers for holes were compared with 18 photoemission values from three groups, mostly of simple oxides on GaN. A change of insulator within one group's values was 0.63 eV off, against 1.03 eV for predicting no change, but among the metal oxides alone it was hardly better than predicting no change. Barriers for electrons failed the same check (1.6 eV off, no better than no change), and oxynitrides, the interface's own dipole and the other properties are unchecked.", "properties": {"barrier for holes": {"bar": "missed, with an error in a change of 0.63 eV, where 0.5 was allowed and predicting no change gives 1.03", "least_change_taken_as_resolved": "0.65 eV"}}, "failed": {"barrier for electrons": "an error in a change of 1.63 eV, against a bar of 0.50 and 1.60 for predicting no change"}}, "caveats": ["The hybrid's gaps of these glasses can miss those of real films by about 2 eV either way. Silica's is 9.9 eV against a measured 8.9 (Afanas'ev and Stesmans, 2000), and MgO's barriers on GaN are 2.3 eV for holes and 0.1 for electrons, against a measured 1.2 and 2.8 (Supardan and colleagues, 2019)."], "caution": "Some of these results are doubtful; see the notes after them.", "against_photoemission": "This very pair wasn't compared. In the check's Ta₂O₅ on GaN, the insulator's conduction edge over the channel's valence edge is 0.78 eV above one group's measured value, and the barrier for holes is 0.44 eV above one group's measured value. In the check's TiO₂ on GaN, the insulator's conduction edge over the channel's valence edge is 0.53 eV above one group's measured value, and the barrier for holes is 0.34 eV above one group's measured value. This design may miss by another amount.", "quench_ps": 13.8, "barriers_ev": {"electrons": 0.946, "holes": 1.054}, "r2scan_gap_at_one_k_point_ev": 2.172, "largest_force_left_ev_angstrom": 0.957, "structure_from_learned_potential": {"lattice_angstrom": [[9.567, 5.524, 0.0], [-9.567, 5.524, 0.0], [0.0, 0.0, 47.179]], "sites_fractional": [["Ga", 0.9995, 0.5018, 0.5939], ["Ga", 0.1687, 0.8383, 0.5942], ["Ga", 0.0013, 0.0011, 0.5934], ["Ga", 0.1625, 0.3322, 0.5956], ["Ga", 0.3311, 0.6668, 0.594], ["Ga", 0.334, 0.1703, 0.5954], ["Ga", 0.5006, 0.4988, 0.5964], ["Ga", 0.6664, 0.835, 0.5934], ["Ga", 0.4991, 0.001, 0.5951], ["Ga", 0.6669, 0.333, 0.5966], ["Ga", 0.8319, 0.6689, 0.5958], ["Ga", 0.8307, 0.1669, 0.5933], ["N", 0.165, 0.6691, 0.5808], ["N", 0.336, 0.0059, 0.5808], ["N", 0.168, 0.1688, 0.5813], ["N", 0.3323, 0.4979, 0.5824], ["N", 0.4985, 0.8343, 0.5812], ["N", 0.5012, 0.3334, 0.5816], ["N", 0.6634, 0.6652, 0.5812], ["N", 0.8353, 0.003, 0.5802], ["N", 0.6642, 0.1675, 0.5808], ["N", 0.8309, 0.5012, 0.5823], ["N", 0.9997, 0.8332, 0.5808], ["N", 0.9995, 0.3346, 0.5804], ["Ga", 0.1663, 0.6671, 0.5396], ["Ga", 0.3341, 0.0014, 0.5398], ["Ga", 0.1673, 0.1672, 0.5399], ["Ga", 0.3335, 0.4992, 0.5404], ["Ga", 0.4999, 0.8338, 0.5398], ["Ga", 0.5003, 0.3331, 0.5403], ["Ga", 0.6661, 0.6658, 0.54], ["Ga", 0.8339, 0.0006, 0.5393], ["Ga", 0.666, 0.1671, 0.5398], ["Ga", 0.8324, 0.5, 0.5404], ["Ga", 0.9998, 0.8328, 0.5397], ["Ga", 0.0003, 0.3334, 0.5395], ["N", 0.0, 0.5, 0.5261], ["N", 0.1667, 0.8333, 0.5261], ["N", 0.0, 0.0, 0.5261], ["N", 0.1667, 0.3333, 0.5261], ["N", 0.3333, 0.6667, 0.5261], ["N", 0.3333, 0.1667, 0.5261], ["N", 0.5, 0.5, 0.5261], ["N", 0.6667, 0.8333, 0.5261], ["N", 0.5, 0.0, 0.5261], ["N", 0.6667, 0.3333, 0.5261], ["N", 0.8333, 0.6667, 0.5261], ["N", 0.8333, 0.1667, 0.5261], ["Ga", 0.0, 0.5, 0.4846], ["Ga", 0.1667, 0.8333, 0.4846], ["Ga", 0.0, 0.0, 0.4846], ["Ga", 0.1667, 0.3333, 0.4846], ["Ga", 0.3333, 0.6667, 0.4846], ["Ga", 0.3333, 0.1667, 0.4846], ["Ga", 0.5, 0.5, 0.4846], ["Ga", 0.6667, 0.8333, 0.4846], ["Ga", 0.5, 0.0, 0.4846], ["Ga", 0.6667, 0.3333, 0.4846], ["Ga", 0.8333, 0.6667, 0.4846], ["Ga", 0.8333, 0.1667, 0.4846], ["N", 0.1667, 0.6667, 0.471], ["N", 0.3333, 1.0, 0.471], ["N", 0.1667, 0.1667, 0.471], ["N", 0.3333, 0.5, 0.471], ["N", 0.5, 0.8333, 0.471], ["N", 0.5, 0.3333, 0.471], ["N", 0.6667, 0.6667, 0.471], ["N", 0.8333, 1.0, 0.471], ["N", 0.6667, 0.1667, 0.471], ["N", 0.8333, 0.5, 0.471], ["N", 0.0, 0.8333, 0.471], ["N", 1.0, 0.3333, 0.471], ["Ga", 0.1667, 0.6667, 0.4296], ["Ga", 0.3333, 1.0, 0.4296], ["Ga", 0.1667, 0.1667, 0.4296], ["Ga", 0.3333, 0.5, 0.4296], ["Ga", 0.5, 0.8333, 0.4296], ["Ga", 0.5, 0.3333, 0.4296], ["Ga", 0.6667, 0.6667, 0.4296], ["Ga", 0.8333, 1.0, 0.4296], ["Ga", 0.6667, 0.1667, 0.4296], ["Ga", 0.8333, 0.5, 0.4296], ["Ga", 0.0, 0.8333, 0.4296], ["Ga", 1.0, 0.3333, 0.4296], ["N", 0.0, 0.5, 0.416], ["N", 0.1667, 0.8333, 0.416], ["N", 0.0, 0.0, 0.416], ["N", 0.1667, 0.3333, 0.416], ["N", 0.3333, 0.6667, 0.416], ["N", 0.3333, 0.1667, 0.416], ["N", 0.5, 0.5, 0.416], ["N", 0.6667, 0.8333, 0.416], ["N", 0.5, 0.0, 0.416], ["N", 0.6667, 0.3333, 0.416], ["N", 0.8333, 0.6667, 0.416], ["N", 0.8333, 0.1667, 0.416], ["Ga", 0.0, 0.5, 0.3745], ["Ga", 0.1667, 0.8333, 0.3745], ["Ga", 0.0, 0.0, 0.3745], ["Ga", 0.1667, 0.3333, 0.3745], ["Ga", 0.3333, 0.6667, 0.3745], ["Ga", 0.3333, 0.1667, 0.3745], ["Ga", 0.5, 0.5, 0.3745], ["Ga", 0.6667, 0.8333, 0.3745], ["Ga", 0.5, 0.0, 0.3745], ["Ga", 0.6667, 0.3333, 0.3745], ["Ga", 0.8333, 0.6667, 0.3745], ["Ga", 0.8333, 0.1667, 0.3745], ["N", 0.1667, 0.6667, 0.3609], ["N", 0.3333, 1.0, 0.3609], ["N", 0.1667, 0.1667, 0.3609], ["N", 0.3333, 0.5, 0.3609], ["N", 0.5, 0.8333, 0.3609], ["N", 0.5, 0.3333, 0.3609], ["N", 0.6667, 0.6667, 0.3609], ["N", 0.8333, 1.0, 0.3609], ["N", 0.6667, 0.1667, 0.3609], ["N", 0.8333, 0.5, 0.3609], ["N", 0.0, 0.8333, 0.3609], ["N", 1.0, 0.3333, 0.3609], ["H", 0.3333, 1.0, 0.3393], ["H", 0.1667, 0.1667, 0.3393], ["H", 0.3333, 0.5, 0.3393], ["H", 0.5, 0.8333, 0.3393], ["H", 0.6667, 0.6667, 0.3393], ["H", 0.6667, 0.1667, 0.3393], ["H", 0.8333, 0.5, 0.3393], ["H", 0.0, 0.8333, 0.3393], ["H", 1.0, 0.3333, 0.3393], ["Ga", 0.0009, 0.5018, 0.9999], ["Ga", 0.1646, 0.8348, 0.9987], ["Ga", 0.9994, 0.0001, 1.0], ["Ga", 0.1636, 0.3345, 0.9991], ["Ga", 0.3356, 0.6712, 0.9996], ["Ga", 0.3346, 0.168, 0.0059], ["Ga", 0.5014, 0.5061, 0.999], ["Ga", 0.6683, 0.8346, 0.9994], ["Ga", 0.5028, 0.9994, 0.0019], ["Ga", 0.6681, 0.335, 0.0022], ["Ga", 0.8337, 0.668, 0.0037], ["Ga", 0.8333, 0.1684, 0.0015], ["N", 0.1669, 0.6697, 0.0128], ["N", 0.3345, 0.0007, 0.0135], ["N", 0.167, 0.1685, 0.0128], ["N", 0.3308, 0.5003, 0.0124], ["N", 0.5034, 0.834, 0.0144], ["N", 0.4994, 0.3377, 0.0136], ["N", 0.6654, 0.6679, 0.0146], ["N", 0.8342, 0.0021, 0.0138], ["N", 0.6663, 0.1673, 0.0152], ["N", 0.8352, 0.5008, 0.0143], ["N", 0.0026, 0.8367, 0.0147], ["N", 0.0004, 0.3358, 0.0144], ["Ga", 0.1668, 0.667, 0.0545], ["Ga", 0.3333, 0.9984, 0.0556], ["Ga", 0.165, 0.1669, 0.0553], ["Ga", 0.3329, 0.5002, 0.0543], ["Ga", 0.501, 0.8329, 0.0552], ["Ga", 0.5012, 0.3357, 0.0556], ["Ga", 0.666, 0.6672, 0.0554], ["Ga", 0.8328, 0.9998, 0.0549], ["Ga", 0.667, 0.1664, 0.0558], ["Ga", 0.8345, 0.5001, 0.0555], ["Ga", 0.0012, 0.8343, 0.0554], ["Ga", 0.0, 0.3338, 0.0552], ["N", 0.0, 0.5, 0.0686], ["N", 0.1667, 0.8333, 0.0686], ["N", 0.0, 0.0, 0.0686], ["N", 0.1667, 0.3333, 0.0686], ["N", 0.3333, 0.6667, 0.0686], ["N", 0.3333, 0.1667, 0.0686], ["N", 0.5, 0.5, 0.0686], ["N", 0.6667, 0.8333, 0.0686], ["N", 0.5, 0.0, 0.0686], ["N", 0.6667, 0.3333, 0.0686], ["N", 0.8333, 0.6667, 0.0686], ["N", 0.8333, 0.1667, 0.0686], ["Ga", 0.0, 0.5, 0.1101], ["Ga", 0.1667, 0.8333, 0.1101], ["Ga", 0.0, 0.0, 0.1101], ["Ga", 0.1667, 0.3333, 0.1101], ["Ga", 0.3333, 0.6667, 0.1101], ["Ga", 0.3333, 0.1667, 0.1101], ["Ga", 0.5, 0.5, 0.1101], ["Ga", 0.6667, 0.8333, 0.1101], ["Ga", 0.5, 0.0, 0.1101], ["Ga", 0.6667, 0.3333, 0.1101], ["Ga", 0.8333, 0.6667, 0.1101], ["Ga", 0.8333, 0.1667, 0.1101], ["N", 0.1667, 0.6667, 0.1237], ["N", 0.3333, 1.0, 0.1237], ["N", 0.1667, 0.1667, 0.1237], ["N", 0.3333, 0.5, 0.1237], ["N", 0.5, 0.8333, 0.1237], ["N", 0.5, 0.3333, 0.1237], ["N", 0.6667, 0.6667, 0.1237], ["N", 0.8333, 1.0, 0.1237], ["N", 0.6667, 0.1667, 0.1237], ["N", 0.8333, 0.5, 0.1237], ["N", 0.0, 0.8333, 0.1237], ["N", 1.0, 0.3333, 0.1237], ["Ga", 0.1667, 0.6667, 0.1651], ["Ga", 0.3333, 1.0, 0.1651], ["Ga", 0.1667, 0.1667, 0.1651], ["Ga", 0.3333, 0.5, 0.1651], ["Ga", 0.5, 0.8333, 0.1651], ["Ga", 0.5, 0.3333, 0.1651], ["Ga", 0.6667, 0.6667, 0.1651], ["Ga", 0.8333, 1.0, 0.1651], ["Ga", 0.6667, 0.1667, 0.1651], ["Ga", 0.8333, 0.5, 0.1651], ["Ga", 0.0, 0.8333, 0.1651], ["Ga", 1.0, 0.3333, 0.1651], ["N", 0.0, 0.5, 0.1787], ["N", 0.1667, 0.8333, 0.1787], ["N", 0.0, 0.0, 0.1787], ["N", 0.1667, 0.3333, 0.1787], ["N", 0.3333, 0.6667, 0.1787], ["N", 0.3333, 0.1667, 0.1787], ["N", 0.5, 0.5, 0.1787], ["N", 0.6667, 0.8333, 0.1787], ["N", 0.5, 0.0, 0.1787], ["N", 0.6667, 0.3333, 0.1787], ["N", 0.8333, 0.6667, 0.1787], ["N", 0.8333, 0.1667, 0.1787], ["Ga", 0.0, 0.5, 0.2202], ["Ga", 0.1667, 0.8333, 0.2202], ["Ga", 0.0, 0.0, 0.2202], ["Ga", 0.1667, 0.3333, 0.2202], ["Ga", 0.3333, 0.6667, 0.2202], ["Ga", 0.3333, 0.1667, 0.2202], ["Ga", 0.5, 0.5, 0.2202], ["Ga", 0.6667, 0.8333, 0.2202], ["Ga", 0.5, 0.0, 0.2202], ["Ga", 0.6667, 0.3333, 0.2202], ["Ga", 0.8333, 0.6667, 0.2202], ["Ga", 0.8333, 0.1667, 0.2202], ["N", 0.1667, 0.6667, 0.2338], ["N", 0.3333, 1.0, 0.2338], ["N", 0.1667, 0.1667, 0.2338], ["N", 0.3333, 0.5, 0.2338], ["N", 0.5, 0.8333, 0.2338], ["N", 0.5, 0.3333, 0.2338], ["N", 0.6667, 0.6667, 0.2338], ["N", 0.8333, 1.0, 0.2338], ["N", 0.6667, 0.1667, 0.2338], ["N", 0.8333, 0.5, 0.2338], ["N", 0.0, 0.8333, 0.2338], ["N", 1.0, 0.3333, 0.2338], ["H", 0.3333, 1.0, 0.2554], ["H", 0.1667, 0.1667, 0.2554], ["H", 0.3333, 0.5, 0.2554], ["H", 0.5, 0.8333, 0.2554], ["H", 0.6667, 0.6667, 0.2554], ["H", 0.6667, 0.1667, 0.2554], ["H", 0.8333, 0.5, 0.2554], ["H", 0.0, 0.8333, 0.2554], ["H", 1.0, 0.3333, 0.2554], ["O", 0.4985, 0.1524, 0.6756], ["O", 0.1387, 0.4803, 0.6806], ["O", 0.2086, 0.5808, 0.8702], ["O", 0.2165, 0.31, 0.7916], ["O", 0.9506, 0.834, 0.8597], ["O", 0.4983, 0.396, 0.9093], ["Ti", 0.9745, 0.3317, 0.6506], ["Ta", 0.642, 0.1739, 0.9404], ["O", 0.369, 0.7925, 0.8189], ["Ti", 0.6418, 0.1367, 0.6598], ["O", 0.51, 0.469, 0.6347], ["O", 0.5101, 0.5272, 0.9609], ["Ta", 0.8548, 0.6886, 0.8832], ["O", 0.5077, 0.39, 0.8163], ["O", 0.0038, 0.4868, 0.9603], ["O", 0.7613, 0.5534, 0.7447], ["O", 0.9386, 0.5728, 0.8858], ["Ta", 0.4568, 0.8355, 0.932], ["O", 0.637, 0.775, 0.8373], ["Ti", 0.8549, 0.1281, 0.7001], ["O", 0.5035, 0.8517, 0.7321], ["O", 0.0415, 0.063, 0.8301], ["O", 0.1543, 0.8183, 0.8315], ["Ta", 0.5586, 0.8771, 0.8249], ["O", 0.1181, 0.3096, 0.961], ["Ti", 0.5925, 0.5123, 0.727], ["O", 0.1698, 0.8609, 0.9609], ["O", 0.3655, 0.7144, 0.9623], ["O", 0.8359, 0.6998, 0.634], ["O", 0.8057, 0.2653, 0.9156], ["Ta", 0.5929, 0.5801, 0.8271], ["O", 0.5158, 0.1665, 0.9153], ["O", 0.9803, 0.98, 0.9615], ["O", 0.828, 0.1886, 0.9626], ["O", 0.8476, 0.2863, 0.861], ["O", 0.2845, 0.0954, 0.8228], ["O", 0.8992, 0.2055, 0.8023], ["O", 0.5798, 0.1541, 0.811], ["O", 0.1181, 0.2936, 0.6344], ["O", 0.2693, 0.1033, 0.9306], ["Ti", 0.4619, 0.2137, 0.8273], ["Ta", 0.7406, 0.218, 0.7898], ["O", 0.7624, 0.8134, 0.6849], ["O", 0.2247, 0.0025, 0.8809], ["O", 0.0202, 0.5315, 0.8301], ["O", 0.2511, 0.263, 0.8801], ["O", 0.1096, 0.3451, 0.8479], ["Ta", 0.3374, 0.485, 0.7732], ["O", 0.9683, 0.1103, 0.6761], ["O", 0.6913, 0.8323, 0.9603], ["O", 0.3016, 0.8266, 0.6795], ["O", 0.5643, 0.4287, 0.6919], ["O", 0.2378, 0.2887, 0.6882], ["Ta", 0.153, 0.146, 0.6596], ["Ti", 0.6076, 0.8059, 0.701], ["O", 0.4538, 0.4242, 0.7539], ["Ti", 0.2913, 0.663, 0.6682], ["Ti", 0.3208, 0.9743, 0.6597], ["O", 0.0013, 0.2611, 0.7237], ["Ta", 0.1606, 0.6764, 0.8087], ["O", 0.816, 0.1873, 0.6318], ["O", 0.9947, 0.4784, 0.6328], ["O", 0.8036, 0.4055, 0.7887], ["O", 0.8372, 0.6793, 0.9651], ["O", 0.1924, 0.0217, 0.678], ["O", 0.4845, 0.2188, 0.8642], ["Ta", 0.0082, 0.4654, 0.8683], ["O", 0.3266, 0.1921, 0.6363], ["O", 0.3122, 0.6581, 0.6321], ["O", 0.5019, 0.0114, 0.6345], ["O", 0.4533, 0.6854, 0.6819], ["O", 0.662, 0.0112, 0.6843], ["O", 0.706, 0.5775, 0.8586], ["O", 0.2074, 0.8805, 0.6315], ["O", 0.0427, 0.6831, 0.7806], ["O", 0.8759, 0.061, 0.8879], ["Ta", 0.0666, 0.2267, 0.8175], ["O", 0.3241, 0.4822, 0.9154], ["O", 0.2726, 0.4992, 0.7369], ["O", 0.6512, 0.3123, 0.9642], ["O", 0.4343, 0.5265, 0.8557], ["O", 0.5229, 0.0022, 0.9628], ["Ti", 0.8456, 0.5842, 0.7779], ["O", 0.6171, 0.0037, 0.8547], ["Ti", 0.1664, 0.3817, 0.7087], ["Ti", 0.5122, 0.5569, 0.9243], ["O", 0.756, 0.6357, 0.8025], ["O", 0.2219, 0.5624, 0.7895], ["O", 0.3118, 0.8496, 0.9154], ["O", 0.7225, 0.689, 0.9115], ["O", 0.6503, 0.3174, 0.6365], ["Ti", 0.1402, 0.9614, 0.8465], ["O", 0.654, 0.9698, 0.7915], ["O", 0.5994, 0.6756, 0.7271], ["O", 0.0591, 0.3847, 0.9027], ["O", 0.8378, 0.2702, 0.6809], ["O", 0.6278, 0.0065, 0.9159], ["Ti", 0.6436, 0.9707, 0.7507], ["O", 0.6983, 0.8578, 0.6313], ["O", 0.7816, 0.9837, 0.7294], ["O", 0.9866, 0.8198, 0.9158], ["O", 0.4873, 0.6152, 0.7959], ["Ta", 0.9898, 0.3368, 0.9407], ["Ti", 0.8311, 0.8449, 0.6492], ["Ta", 0.3746, 0.2091, 0.8972], ["O", 0.6878, 0.1599, 0.753], ["Ta", 0.7541, 0.1152, 0.884], ["O", 0.506, 0.7255, 0.9121], ["Ti", 0.5192, 0.3435, 0.6568], ["Ta", 0.2747, 0.4488, 0.8777], ["O", 0.0099, 0.9974, 0.6332], ["Ti", 0.1866, 0.9155, 0.9247], ["Ta", 0.8427, 0.8177, 0.9437]]}, "structure_after_r2scan": {"lattice_angstrom": [[9.567, 5.524, 0.0], [-9.567, 5.524, 0.0], [0.0, 0.0, 47.179]], "sites_fractional": [["Ga", 0.0003, 0.4995, 0.5943], ["Ga", 0.1697, 0.8372, 0.5943], ["Ga", 0.002, 0.0001, 0.5934], ["Ga", 0.1631, 0.3305, 0.5956], ["Ga", 0.3319, 0.6652, 0.5943], ["Ga", 0.3346, 0.1696, 0.5952], ["Ga", 0.5024, 0.4974, 0.5965], ["Ga", 0.6674, 0.8329, 0.5933], ["Ga", 0.4997, 0.9993, 0.595], ["Ga", 0.6672, 0.3311, 0.5961], ["Ga", 0.8333, 0.667, 0.5949], ["Ga", 0.8313, 0.1656, 0.5932], ["N", 0.1657, 0.6675, 0.5811], ["N", 0.3369, 0.0052, 0.5809], ["N", 0.1684, 0.1676, 0.5812], ["N", 0.3336, 0.4966, 0.5827], ["N", 0.499, 0.8324, 0.5813], ["N", 0.5019, 0.3322, 0.5814], ["N", 0.6644, 0.6635, 0.581], ["N", 0.8358, 0.0015, 0.5803], ["N", 0.6649, 0.1659, 0.5808], ["N", 0.8322, 0.4989, 0.5821], ["N", 0.0013, 0.8331, 0.5806], ["N", 0.0003, 0.333, 0.5804], ["Ga", 0.1662, 0.6668, 0.5398], ["Ga", 0.3343, 0.0014, 0.5398], ["Ga", 0.1673, 0.1671, 0.5398], ["Ga", 0.3337, 0.499, 0.5405], ["Ga", 0.4999, 0.8336, 0.5398], ["Ga", 0.5004, 0.3332, 0.5402], ["Ga", 0.6661, 0.6656, 0.5399], ["Ga", 0.834, 0.0006, 0.5394], ["Ga", 0.666, 0.1668, 0.5398], ["Ga", 0.8328, 0.4996, 0.5403], ["Ga", 0.0002, 0.8331, 0.5397], ["Ga", 0.0004, 0.3333, 0.5395], ["N", 0.0, 0.5, 0.5261], ["N", 0.1667, 0.8333, 0.5261], ["N", 0.0, 0.0, 0.5261], ["N", 0.1667, 0.3333, 0.5261], ["N", 0.3333, 0.6667, 0.5261], ["N", 0.3333, 0.1667, 0.5261], ["N", 0.5, 0.5, 0.5261], ["N", 0.6667, 0.8333, 0.5261], ["N", 0.5, 0.0, 0.5261], ["N", 0.6667, 0.3333, 0.5261], ["N", 0.8333, 0.6667, 0.5261], ["N", 0.8333, 0.1667, 0.5261], ["Ga", 0.0, 0.5, 0.4846], ["Ga", 0.1667, 0.8333, 0.4846], ["Ga", 0.0, 0.0, 0.4846], ["Ga", 0.1667, 0.3333, 0.4846], ["Ga", 0.3333, 0.6667, 0.4846], ["Ga", 0.3333, 0.1667, 0.4846], ["Ga", 0.5, 0.5, 0.4846], ["Ga", 0.6667, 0.8333, 0.4846], ["Ga", 0.5, 0.0, 0.4846], ["Ga", 0.6667, 0.3333, 0.4846], ["Ga", 0.8333, 0.6667, 0.4846], ["Ga", 0.8333, 0.1667, 0.4846], ["N", 0.1667, 0.6667, 0.471], ["N", 0.3333, 1.0, 0.471], ["N", 0.1667, 0.1667, 0.471], ["N", 0.3333, 0.5, 0.471], ["N", 0.5, 0.8333, 0.471], ["N", 0.5, 0.3333, 0.471], ["N", 0.6667, 0.6667, 0.471], ["N", 0.8333, 1.0, 0.471], ["N", 0.6667, 0.1667, 0.471], ["N", 0.8333, 0.5, 0.471], ["N", 0.0, 0.8333, 0.471], ["N", 1.0, 0.3333, 0.471], ["Ga", 0.1667, 0.6667, 0.4296], ["Ga", 0.3333, 1.0, 0.4296], ["Ga", 0.1667, 0.1667, 0.4296], ["Ga", 0.3333, 0.5, 0.4296], ["Ga", 0.5, 0.8333, 0.4296], ["Ga", 0.5, 0.3333, 0.4296], ["Ga", 0.6667, 0.6667, 0.4296], ["Ga", 0.8333, 1.0, 0.4296], ["Ga", 0.6667, 0.1667, 0.4296], ["Ga", 0.8333, 0.5, 0.4296], ["Ga", 0.0, 0.8333, 0.4296], ["Ga", 1.0, 0.3333, 0.4296], ["N", 0.0, 0.5, 0.416], ["N", 0.1667, 0.8333, 0.416], ["N", 0.0, 0.0, 0.416], ["N", 0.1667, 0.3333, 0.416], ["N", 0.3333, 0.6667, 0.416], ["N", 0.3333, 0.1667, 0.416], ["N", 0.5, 0.5, 0.416], ["N", 0.6667, 0.8333, 0.416], ["N", 0.5, 0.0, 0.416], ["N", 0.6667, 0.3333, 0.416], ["N", 0.8333, 0.6667, 0.416], ["N", 0.8333, 0.1667, 0.416], ["Ga", 0.0, 0.5, 0.3745], ["Ga", 0.1667, 0.8333, 0.3745], ["Ga", 0.0, 0.0, 0.3745], ["Ga", 0.1667, 0.3333, 0.3745], ["Ga", 0.3333, 0.6667, 0.3745], ["Ga", 0.3333, 0.1667, 0.3745], ["Ga", 0.5, 0.5, 0.3745], ["Ga", 0.6667, 0.8333, 0.3745], ["Ga", 0.5, 0.0, 0.3745], ["Ga", 0.6667, 0.3333, 0.3745], ["Ga", 0.8333, 0.6667, 0.3745], ["Ga", 0.8333, 0.1667, 0.3745], ["N", 0.1667, 0.6667, 0.3609], ["N", 0.3333, 1.0, 0.3609], ["N", 0.1667, 0.1667, 0.3609], ["N", 0.3333, 0.5, 0.3609], ["N", 0.5, 0.8333, 0.3609], ["N", 0.5, 0.3333, 0.3609], ["N", 0.6667, 0.6667, 0.3609], ["N", 0.8333, 1.0, 0.3609], ["N", 0.6667, 0.1667, 0.3609], ["N", 0.8333, 0.5, 0.3609], ["N", 0.0, 0.8333, 0.3609], ["N", 1.0, 0.3333, 0.3609], ["H", 0.3333, 1.0, 0.3393], ["H", 0.1667, 0.1667, 0.3393], ["H", 0.3333, 0.5, 0.3393], ["H", 0.5, 0.8333, 0.3393], ["H", 0.6667, 0.6667, 0.3393], ["H", 0.6667, 0.1667, 0.3393], ["H", 0.8333, 0.5, 0.3393], ["H", 0.0, 0.8333, 0.3393], ["H", 1.0, 0.3333, 0.3393], ["Ga", 0.0004, 0.5002, 0.9991], ["Ga", 0.1636, 0.832, 0.9983], ["Ga", 0.9975, 0.9975, 0.9984], ["Ga", 0.1634, 0.3327, 0.9989], ["Ga", 0.334, 0.6683, 0.0004], ["Ga", 0.334, 0.1667, 0.0052], ["Ga", 0.4998, 0.5045, 0.9981], ["Ga", 0.6678, 0.8338, 0.9982], ["Ga", 0.5024, 0.998, 0.0017], ["Ga", 0.6682, 0.334, 0.0014], ["Ga", 0.8326, 0.6695, 0.0014], ["Ga", 0.8333, 0.167, 0.0015], ["N", 0.1652, 0.6672, 0.0129], ["N", 0.3334, 0.999, 0.0131], ["N", 0.1655, 0.1657, 0.0123], ["N", 0.3304, 0.4979, 0.0126], ["N", 0.5032, 0.8328, 0.0142], ["N", 0.4997, 0.3364, 0.0131], ["N", 0.6641, 0.6669, 0.0138], ["N", 0.8337, 0.0002, 0.0134], ["N", 0.6663, 0.1665, 0.015], ["N", 0.8351, 0.5023, 0.0132], ["N", 0.0016, 0.8356, 0.0139], ["N", 0.0003, 0.3351, 0.0142], ["Ga", 0.1662, 0.6666, 0.0545], ["Ga", 0.333, 0.9982, 0.0554], ["Ga", 0.1646, 0.1664, 0.055], ["Ga", 0.333, 0.4997, 0.0543], ["Ga", 0.5013, 0.8329, 0.0551], ["Ga", 0.5011, 0.3356, 0.0553], ["Ga", 0.666, 0.6671, 0.0548], ["Ga", 0.8329, 0.9993, 0.0546], ["Ga", 0.667, 0.1664, 0.0556], ["Ga", 0.8346, 0.5007, 0.0548], ["Ga", 0.0006, 0.834, 0.0548], ["Ga", 0.0002, 0.334, 0.0551], ["N", 0.0, 0.5, 0.0686], ["N", 0.1667, 0.8333, 0.0686], ["N", 0.0, 0.0, 0.0686], ["N", 0.1667, 0.3333, 0.0686], ["N", 0.3333, 0.6667, 0.0686], ["N", 0.3333, 0.1667, 0.0686], ["N", 0.5, 0.5, 0.0686], ["N", 0.6667, 0.8333, 0.0686], ["N", 0.5, 0.0, 0.0686], ["N", 0.6667, 0.3333, 0.0686], ["N", 0.8333, 0.6667, 0.0686], ["N", 0.8333, 0.1667, 0.0686], ["Ga", 0.0, 0.5, 0.1101], ["Ga", 0.1667, 0.8333, 0.1101], ["Ga", 0.0, 0.0, 0.1101], ["Ga", 0.1667, 0.3333, 0.1101], ["Ga", 0.3333, 0.6667, 0.1101], ["Ga", 0.3333, 0.1667, 0.1101], ["Ga", 0.5, 0.5, 0.1101], ["Ga", 0.6667, 0.8333, 0.1101], ["Ga", 0.5, 0.0, 0.1101], ["Ga", 0.6667, 0.3333, 0.1101], ["Ga", 0.8333, 0.6667, 0.1101], ["Ga", 0.8333, 0.1667, 0.1101], ["N", 0.1667, 0.6667, 0.1237], ["N", 0.3333, 1.0, 0.1237], ["N", 0.1667, 0.1667, 0.1237], ["N", 0.3333, 0.5, 0.1237], ["N", 0.5, 0.8333, 0.1237], ["N", 0.5, 0.3333, 0.1237], ["N", 0.6667, 0.6667, 0.1237], ["N", 0.8333, 1.0, 0.1237], ["N", 0.6667, 0.1667, 0.1237], ["N", 0.8333, 0.5, 0.1237], ["N", 0.0, 0.8333, 0.1237], ["N", 1.0, 0.3333, 0.1237], ["Ga", 0.1667, 0.6667, 0.1651], ["Ga", 0.3333, 1.0, 0.1651], ["Ga", 0.1667, 0.1667, 0.1651], ["Ga", 0.3333, 0.5, 0.1651], ["Ga", 0.5, 0.8333, 0.1651], ["Ga", 0.5, 0.3333, 0.1651], ["Ga", 0.6667, 0.6667, 0.1651], ["Ga", 0.8333, 1.0, 0.1651], ["Ga", 0.6667, 0.1667, 0.1651], ["Ga", 0.8333, 0.5, 0.1651], ["Ga", 0.0, 0.8333, 0.1651], ["Ga", 1.0, 0.3333, 0.1651], ["N", 0.0, 0.5, 0.1787], ["N", 0.1667, 0.8333, 0.1787], ["N", 0.0, 0.0, 0.1787], ["N", 0.1667, 0.3333, 0.1787], ["N", 0.3333, 0.6667, 0.1787], ["N", 0.3333, 0.1667, 0.1787], ["N", 0.5, 0.5, 0.1787], ["N", 0.6667, 0.8333, 0.1787], ["N", 0.5, 0.0, 0.1787], ["N", 0.6667, 0.3333, 0.1787], ["N", 0.8333, 0.6667, 0.1787], ["N", 0.8333, 0.1667, 0.1787], ["Ga", 0.0, 0.5, 0.2202], ["Ga", 0.1667, 0.8333, 0.2202], ["Ga", 0.0, 0.0, 0.2202], ["Ga", 0.1667, 0.3333, 0.2202], ["Ga", 0.3333, 0.6667, 0.2202], ["Ga", 0.3333, 0.1667, 0.2202], ["Ga", 0.5, 0.5, 0.2202], ["Ga", 0.6667, 0.8333, 0.2202], ["Ga", 0.5, 0.0, 0.2202], ["Ga", 0.6667, 0.3333, 0.2202], ["Ga", 0.8333, 0.6667, 0.2202], ["Ga", 0.8333, 0.1667, 0.2202], ["N", 0.1667, 0.6667, 0.2338], ["N", 0.3333, 1.0, 0.2338], ["N", 0.1667, 0.1667, 0.2338], ["N", 0.3333, 0.5, 0.2338], ["N", 0.5, 0.8333, 0.2338], ["N", 0.5, 0.3333, 0.2338], ["N", 0.6667, 0.6667, 0.2338], ["N", 0.8333, 1.0, 0.2338], ["N", 0.6667, 0.1667, 0.2338], ["N", 0.8333, 0.5, 0.2338], ["N", 0.0, 0.8333, 0.2338], ["N", 1.0, 0.3333, 0.2338], ["H", 0.3333, 1.0, 0.2554], ["H", 0.1667, 0.1667, 0.2554], ["H", 0.3333, 0.5, 0.2554], ["H", 0.5, 0.8333, 0.2554], ["H", 0.6667, 0.6667, 0.2554], ["H", 0.6667, 0.1667, 0.2554], ["H", 0.8333, 0.5, 0.2554], ["H", 0.0, 0.8333, 0.2554], ["H", 1.0, 0.3333, 0.2554], ["O", 0.4978, 0.146, 0.6748], ["O", 0.1426, 0.4747, 0.6819], ["O", 0.1853, 0.5495, 0.8606], ["O", 0.2214, 0.2748, 0.7893], ["O", 0.9426, 0.795, 0.8583], ["O", 0.4877, 0.3805, 0.9091], ["Ti", 0.9744, 0.3231, 0.6512], ["Ta", 0.6429, 0.1671, 0.94], ["O", 0.3719, 0.7543, 0.8219], ["Ti", 0.6435, 0.1292, 0.66], ["O", 0.5164, 0.4676, 0.6348], ["O", 0.5008, 0.5184, 0.9599], ["Ta", 0.844, 0.6577, 0.8832], ["O", 0.4944, 0.3593, 0.8147], ["O", 1.0, 0.479, 0.9593], ["O", 0.7844, 0.5516, 0.7444], ["O", 0.9177, 0.5326, 0.886], ["Ta", 0.4466, 0.8212, 0.933], ["O", 0.651, 0.7431, 0.8374], ["Ti", 0.8541, 0.1225, 0.7006], ["O", 0.5058, 0.8339, 0.731], ["O", 0.044, 0.0298, 0.8274], ["O", 0.1546, 0.7791, 0.8354], ["Ta", 0.5621, 0.8378, 0.826], ["O", 0.1221, 0.308, 0.9606], ["Ti", 0.6122, 0.5073, 0.7274], ["O", 0.1593, 0.8425, 0.9603], ["O", 0.3525, 0.7003, 0.9629], ["O", 0.8413, 0.6941, 0.6331], ["O", 0.8074, 0.2398, 0.9149], ["Ta", 0.6005, 0.5516, 0.8251], ["O", 0.5203, 0.1667, 0.9152], ["O", 0.9773, 0.9799, 0.9599], ["O", 0.8304, 0.1832, 0.9626], ["O", 0.8466, 0.2293, 0.8625], ["O", 0.2867, 0.0539, 0.8218], ["O", 0.9042, 0.1756, 0.7994], ["O", 0.589, 0.1372, 0.8126], ["O", 0.1205, 0.2912, 0.6343], ["O", 0.2663, 0.0843, 0.9298], ["Ti", 0.4594, 0.1861, 0.8264], ["Ta", 0.7425, 0.1879, 0.7894], ["O", 0.7727, 0.8079, 0.6842], ["O", 0.2195, 0.9836, 0.8804], ["O", 0.9771, 0.4772, 0.8299], ["O", 0.2477, 0.2471, 0.8796], ["O", 0.1013, 0.3066, 0.8463], ["Ta", 0.3455, 0.4585, 0.7742], ["O", 0.9714, 0.1169, 0.6757], ["O", 0.6839, 0.8363, 0.9589], ["O", 0.3044, 0.8188, 0.6796], ["O", 0.5806, 0.4261, 0.692], ["O", 0.2395, 0.2848, 0.6889], ["Ta", 0.1573, 0.1453, 0.6597], ["Ti", 0.6163, 0.7961, 0.7], ["O", 0.4691, 0.4137, 0.7534], ["Ti", 0.2963, 0.6555, 0.669], ["Ti", 0.3231, 0.967, 0.66], ["O", 0.0002, 0.2556, 0.7242], ["Ta", 0.1599, 0.6253, 0.8157], ["O", 0.8169, 0.18, 0.632], ["O", 0.9943, 0.4685, 0.6329], ["O", 0.8063, 0.3729, 0.7837], ["O", 0.8282, 0.692, 0.9631], ["O", 0.1953, 0.0189, 0.6772], ["O", 0.4776, 0.1994, 0.8638], ["Ta", 0.9823, 0.4226, 0.8671], ["O", 0.3272, 0.1945, 0.6358], ["O", 0.3113, 0.6534, 0.6326], ["O", 0.5022, 0.0057, 0.6343], ["O", 0.4593, 0.6748, 0.6812], ["O", 0.664, 0.0022, 0.6832], ["O", 0.694, 0.5404, 0.8593], ["O", 0.2089, 0.8781, 0.6316], ["O", 0.0557, 0.6442, 0.7851], ["O", 0.8493, 0.987, 0.9024], ["Ta", 0.0702, 0.1951, 0.815], ["O", 0.324, 0.48, 0.9109], ["O", 0.2777, 0.4846, 0.7396], ["O", 0.6579, 0.3096, 0.9635], ["O", 0.4236, 0.5042, 0.8522], ["O", 0.5185, 0.9968, 0.9627], ["Ti", 0.8642, 0.5596, 0.7777], ["O", 0.6275, 0.9598, 0.8572], ["Ti", 0.1678, 0.3751, 0.7102], ["Ti", 0.5072, 0.5444, 0.9227], ["O", 0.7603, 0.598, 0.8027], ["O", 0.2195, 0.5164, 0.7951], ["O", 0.3027, 0.8317, 0.9147], ["O", 0.7132, 0.6721, 0.9104], ["O", 0.6509, 0.3124, 0.6358], ["Ti", 0.1375, 0.9254, 0.8456], ["O", 0.6512, 0.9384, 0.7929], ["O", 0.6137, 0.6682, 0.7266], ["O", 0.0632, 0.3757, 0.9018], ["O", 0.8338, 0.263, 0.6812], ["O", 0.6112, 0.9917, 0.9163], ["Ti", 0.6449, 0.9377, 0.7516], ["O", 0.7009, 0.8498, 0.6311], ["O", 0.7823, 0.9671, 0.7278], ["O", 0.9785, 0.8049, 0.9144], ["O", 0.499, 0.601, 0.7953], ["Ta", 0.9914, 0.3301, 0.9402], ["Ti", 0.8359, 0.838, 0.6484], ["Ta", 0.3686, 0.1912, 0.8963], ["O", 0.6803, 0.1229, 0.7533], ["Ta", 0.7542, 0.0665, 0.8876], ["O", 0.5025, 0.7184, 0.9127], ["Ti", 0.5257, 0.3419, 0.6568], ["Ta", 0.2675, 0.43, 0.8737], ["O", 0.0119, 0.9972, 0.6333], ["Ti", 0.1764, 0.8964, 0.9239], ["Ta", 0.8366, 0.8278, 0.9396]]}, "definitions": "The barrier for holes is the channel's valence edge less the insulator's, and that for electrons is the insulator's conduction edge less the channel's. By our own rule, the glass's valence edge passes over one filled level for every 20 anions, which in oxides usually puts it 0.2 to 0.7 eV under the highest, and with nitrogen can put it further. Its conduction edge passes over up to as many empty levels that are spread over fewer than ten atoms.", "notes_on_the_results": {"known_limit": "Against 12 measured cases on GaN and SiC, ten of this method's conduction edges were within about 0.8 eV, as often high as low. MgO's was about 3 eV too low, and that of an oxide of Al and Ti 1.5 eV too high. So a change in the barrier for electrons between insulators was no better than predicting none. "}, "run_times": ["r²SCAN and HSE06 on the channel's crystal (4 atoms): 11 s on 16 vCPUs (Intel Xeon).", "melt, quench and vibrations of the glass with PET-MAD, 6 runs (104 atoms): 1,567 to 2,513 s each on 4 vCPUs (AMD EPYC).", "r²SCAN relaxation of the glass in the DFT code, 6 runs (104 atoms): 155 to 322 s each on 16 vCPUs (AMD EPYC, Intel Xeon).", "levels of the glass in the DFT code, once with HSE06 and twice with dielectric-dependent PBE0, 6 runs (104 atoms): 269 to 443 s each on 16 vCPUs (AMD EPYC, Intel Xeon).", "melt and quench of the insulator on the channel with PET-MAD, 10 runs (281 atoms): 1,079 to 3,515 s each on 16 vCPUs (AMD EPYC).", "r²SCAN relaxation of the stack in the DFT code, 10 runs (371 atoms): 347 to 838 s each on 16 vCPUs (AMD EPYC, Intel Xeon)."]}